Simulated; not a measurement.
{"formula": "Na2PaBr6", "space_group": "P4_2/mnm", "property": "magnetic ground state among collinear orders", "method": {"name": "r²SCAN+rVV10", "program": "dft", "known_error": "On compounds of Ce, Yb and the actinides in our tests, it told rightly whether a magnet has a net moment or is an antiferromagnet in 29 of 41, and gave moments to 30 of 43 that have no magnetic order. Its competing phases and elements may have used any of our builds. Put on one zero, their energies agreed within 0.13 meV per atom in nine of ten, but about one magnetic run in fifty ended in another state."}, "notes": ["The moments are spins alone, and a site's is that within a sphere whose radius is about 0.4 of its atom's shortest bond.", "The values with spin–orbit coupling rest on a further run, with no atom moved and the spins started along c. All the others leave it out.", "Few compounds of Pa have been made, so a missing competing phase is likelier than usual.", "A partly filled 5f shell has several states in r²SCAN, and a calculation can end in one that is up to 0.1 eV per atom above the lowest, with another gap and another ranking of the magnetic orders.", "The moments on protactinium are the spins alone, without the orbital moment, which opposes the spin and is usually as large or larger. The real moments on protactinium, and their order, may be quite different, or they may vanish.", "r²SCAN puts the filled 5f levels of protactinium too high and the empty ones too low, so the real gap may be much wider than r²SCAN's, as it was by 1.5 to 2 eV in our tests of three dioxides.", "With spin–orbit coupling a gap in r²SCAN+rVV10 is usually too narrow, so it needn't be nearer the real one than the gap without."], "caution": "Some of these results are doubtful; see the notes after them.", "structure": {"cell": {"a": 6.814, "c": 12.814}, "sites": [["Na", "4e", 0, 0, 0.334], ["Pa", "2a", 0, 0, 0], ["Br", "4f", 0.2911, 0.2911, 0], ["Br", "8j", 0.3015, 0.3015, 0.3398]], "relaxed_in": "r²SCAN+rVV10", "starting_structure": "a calculated one from the Open Quantum Materials Database"}, "values": {"magnetic_order": "ferromagnetic", "kind_of_order_is_decided_in_this_method": false, "net_moment_μB_per_formula_unit": 1.0, "magnetisation_T": 0.039, "site_moments_μB": {"Pa": 0.97}, "with_spin_orbit": {"sizes_of_spin_moments_μB": {"Pa": 0.9}, "net_spin_moment_μB_per_formula_unit": 0.94}, "without_it_on_the_same_k_points": {"sizes_of_spin_moments_μB": {"Pa": 0.97}, "net_spin_moment_μB_per_formula_unit": 1.0}}, "ground_state": {"method": "r²SCAN+rVV10", "program": "dft", "energy_above_hull_meV_per_atom": 12}, "notes_on_the_results": {"notes": ["The lowest orders that were compared lie within 1 meV per magnetic atom of each other, so in this method the crystal would order only below about 10 K, if at all, unless other pairs of spins couple more strongly.", "The crystal lies 12 meV per atom above another structure of this formula, one built by analogy with a form of Li₂UBr₆, in space group P-31c.", "The magnetic order is undecided, since the lowest states are too close to rank with confidence. One of them has opposed spins and no net moment, and the values are for another.", "This is the lowest state found from six collinear starts. With the full k-points, and relaxed only where that promised a gain, the best other state, in which the share of Pa–Pa pairs that are opposed is half at 6.81 Å and half at 8.02 Å, lies within 0.1 meV per Pa of it."]}}